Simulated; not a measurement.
{"formula": "Zr3FeRu2", "space_group": "P4/mmm", "property": "orbital make-up of the electronic states", "method": {"name": "r²SCAN, with Löwdin's projections of the states", "program": "our DFT code", "known_error": "In our tests on 61 crystals, our DFT code and VASP agreed within 0.05 eV on a centre and 1 point on a share nine times in ten, but another choice of orbitals often changes a share by 10 to 60% of itself, and typically moves a centre by 0.1 eV, or by 0.3 for an early metal's d and 0.7 for a metal's p."}, "notes": ["Our DFT code projects the states on free atoms' orbitals, made orthogonal by Löwdin's method, and our own script averages over energy, so counts and shares are approximate.", "A shell's centre is the mean energy of the middle 80% of its filled states, over all its element's atoms, and its marks are the means around their 10% and 90% points. Its count includes its share of the bonds, so a formally empty shell has one too.", "Energies are from the Fermi level, and states are counted down to −12 eV, or −17 for Zr 4d. A shell may have gaps between its marks, so its centre is a mean and needn't be a level. Weight in a distant band can pull a mark far out, and the centre too.", "Densities of states are of both spins, and are converged to about 5%, except beside narrow peaks and in dips. Those at the Fermi level are averaged over about 0.1 eV, so beside a steep edge they take in its tail.", "The rest of the states lies in shells that aren't named, such as most elements' outer s, or in no orbital, as between the atoms. Most metals' empty p shells aren't projected on, so their neighbours' counts and shares take in part of that weight.", "The remaining notes are on the crystal's structure and ground state.", "r²SCAN puts the magnetic metals Cr, Fe and Co too low in energy beside many of their compounds, so one that has been made can seem unstable, most of all where that element is among its competing phases.", "r²SCAN can give a metal moments that are too large, or that the real one lacks, and can choose the wrong order."], "structure": {"cell": {"a": 3.243, "c": 9.682}, "sites": [["Zr", "1a", 0, 0, 0], ["Zr", "2g", 0, 0, 0.3385], ["Fe", "1d", 0.5, 0.5, 0.5], ["Ru", "2h", 0.5, 0.5, 0.1675]], "relaxed_in": "r²SCAN", "starting_structure": "a calculated one from the Alexandria database"}, "values": {"filled_shells": {"Zr 4d": {"electrons_per_atom": 3.0, "centre_eV": -2.6, "lower_mark_eV": -4.2, "upper_mark_eV": -0.9}, "Fe 3d": {"electrons_per_atom": 6.9, "centre_eV": -1.65, "lower_mark_eV": -3.0, "upper_mark_eV": -0.6}, "Ru 4d": {"electrons_per_atom": 7.4, "centre_eV": -2.68, "lower_mark_eV": -4.1, "upper_mark_eV": -1.4}}, "states_at_the_fermi_level_per_eV_per_atom": 0.32, "mean_states_per_eV_per_atom_in_ranges_from_the_fermi_level": {"−1.5 to 0 eV": 0.87, "−0.3 to 0 eV": 0.31, "0 to 0.3 eV": 0.36, "0 to 1.5 eV": 0.78}, "shares_at_the_fermi_level_percent": {"Zr 4d": 41, "Ru 4d": 22, "Fe 3d": 17, "the rest": 20}, "states_at_the_fermi_level_per_eV_per_atom_of_its_element": {"Zr 4d": 0.27, "Fe 3d": 0.32, "Ru 4d": 0.22}}, "ground_state": {"method": "r²SCAN", "program": "our DFT code", "energy_above_hull_meV_per_atom": 37, "magnetic_order": "antiferromagnetic"}, "notes_on_the_results": {"notes": ["Within 1.5 eV of the Fermi level the density of states, per eV and atom and averaged over about 0.1 eV, is highest (1.69) at the lower end of that range. Within 1.5 eV of the Fermi level it is lowest (0.30) at −0.10 eV."]}, "run_times": {"this_property": ["Our DFT code, r²SCAN single point with density of states (12 atoms, 363 k-points, 1,600-point k-mesh for the density of states, spin-polarised): 37 s on 16 vCPUs (AMD EPYC)."]}}